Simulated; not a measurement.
{"formula": "Li4CoRuO6", "space_group": "C2", "property": "refractive index and optical absorption", "method": {"name": "r²SCAN+U by independent particles, moved to HSE06's gap, without excitons, local fields, phonons or spin–orbit coupling", "program": "dft", "known_error": "In our test on pyrite, in which so large a shift was set by d levels, this method put the edge of absorption over 1 eV too high."}, "notes": ["In a magnet one shift for all transitions is crude, and those within an ion's own shell, which colour many such crystals, are missing.", "The onsets share the error of HSE06's gap. In our one test on a magnet of a 4d or 5d metal HSE06's gap was about 2 eV wider than the measured one, and in 44 magnetic insulators of 3d metals it missed by 0.7 eV on average.", "The remaining notes are on the crystal's structure and ground state.", "r²SCAN+U can choose the wrong magnetic order, or give one to a crystal that really has none."], "caution": "Some of these results are doubtful; see the notes after them.", "values": {"refractive_index_at_long_wavelengths": 2.31, "electronic_permittivity": 5.35, "refractive_index_at_589_nm": 2.48, "refractive_index_at_589_nm_by_polarisation": {"perpendicular to the ab plane": 2.33, "along b": 2.54, "along a": 2.57}, "birefringence_at_long_wavelengths": 0.187, "birefringence_at_589_nm": 0.233, "abbe_number": 7.7, "onset_of_direct_absorption_at_1_per_μm_eV": 2.82, "onset_above_band_gap_eV": 0.06, "onset_of_direct_absorption_at_10_per_μm_eV": 2.96, "direct_absorption_at_589_nm_per_μm": 0, "efficiency_of_an_ideal_solar_cell_0.5_μm_thick_by_direct_absorption_percent": 6.5}, "structure": {"cell": {"a": 4.978, "b": 8.622, "c": 5.024, "beta": 109.33}, "sites": [["Li", "2a", 0, 0, 0], ["Li", "2a", 0, 0.3217, 0], ["Li", "2a", 0, 0.6722, 0], ["Li", "2b", 0, 0.1627, 0.5], ["Co", "2b", 0, 0.8298, 0.5], ["Ru", "2b", 0, 0.4962, 0.5], ["O", "4c", 0.2237, 0.6651, 0.731], ["O", "4c", 0.2443, 0.8386, 0.2724], ["O", "4c", 0.2498, 0.9849, 0.7277]], "relaxed_in": "r²SCAN+U (U = 2.3 eV on Co)", "starting_structure": "a calculated one from the Materials Project"}, "ground_state": {"method": "r²SCAN+U", "program": "dft", "energy_above_hull_meV_per_atom": 6, "magnetic_order": "antiferromagnetic"}, "notes_on_the_results": {"notes": ["The shift to HSE06's gap, of 1.24 eV, is probably set by d or f levels. It would then be false for the other transitions, and this spectrum far from the real one.", "Every transition is moved up by 1.24 eV, which makes the least direct gap 2.82 eV, as in HSE06. The band gap in HSE06 is 2.76 eV, and without phonons nothing is absorbed between the two.", "The transition across r²SCAN+U's least direct gap is forbidden or nearly so: its Kane energy 2|p|²/m is under 0.01 eV. No transition at that point up to 3.0 eV higher has a mean Kane energy of 1 eV.", "Up to 10 eV, the mean ε₂, smoothed by 0.1 eV, has peaks of 3.1 at 3.1 eV, 4.3 at 3.5 eV, 4.2 at 5.1 eV and 7.3 at 6.9 eV.", "Sunlight (AM1.5G) offers 3.4 mA/cm² above the band gap of 2.76 eV, of which a film 500 nm thick on a mirror, with no reflection at its front, absorbs 2.9 by direct transitions. With only the radiative loss of a perfect absorber with that gap, a film's efficiency would be 6.5%.", "HSE06 can hold up moments and open a false gap in a compound of a 4d or 5d metal that is really a metal, as many ruthenates and molybdates are.", "If this gap lies between the filled and the empty d levels of Co, HSE06 may overstate it, since in pyrite it sets such levels over 1 eV farther apart than GW does (Zhang and Jiang, 2021, Front. Chem. 9, 747972). The onsets would then be too high, and the index too low.", "The remaining notes are on the crystal's structure and ground state.", "The crystal has moments on Ru, which has no U, and in our tests on such compounds the gap in r²SCAN+U was typically a third of HSE06's.", "The ground state leaves out spin–orbit coupling, which is strong on Ru, and can change or remove the moments, and with them the order and any gap."]}, "run_times": {"this_property": ["HSE06 single point with band energies (24 atoms, 45 k-points, bands at 9 k-points, spin-polarised): 43 s on 16 vCPUs (AMD EPYC).", "r²SCAN+U single point with independent-particle optics (24 atoms, 256 k-points, 155 bands, k·p interpolation between the k-points, spin-polarised): 2.3 min on 16 vCPUs (Intel Xeon).", "r²SCAN+U single point with independent-particle optics (24 atoms, 256 k-points, 1 k-point for the optics, 51 empty bands, spin-polarised): 9.3 min on 16 vCPUs (Intel Xeon).", "Together these used 3.3 vCPU-hours."]}}